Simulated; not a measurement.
{"formula": "Ag3GeBr2F6", "space_group": "C2/m", "property": "plasma frequency and Fermi velocity", "method": {"name": "r²SCAN", "program": "The DFT code and BoltzTraP2 26.3.1", "known_error": "In our tests on 28 metals, its plasma frequencies missed the measured ones by 13% in the median and were mostly too high, most of all in the magnets Fe and FeSn, at 1.7 and 2.6 times the measured."}, "notes": ["BoltzTraP2 interpolated the bands from 746 irreducible k-points. The sums over the Fermi surface are at 300 K, without spin–orbit coupling. The plasma frequency is Drude's, unscreened. All electrons are taken to have one mean free path λ, which isn't calculated. Correlations that make electrons heavier are left out.", "These are the figures of the magnetic order that is given, and can change much with that order.", "The remaining notes are on the crystal's structure and ground state.", "Without a U, r²SCAN can turn an insulating oxide or halide with moments into a metal.", "r²SCAN can give a metal moments that are too large, or that the real one lacks, and can choose the wrong order."], "caution": "The crystal's structure or ground state is in some doubt; see the notes after the results.", "structure": {"cell": {"a": 12.985, "b": 6.335, "c": 4.896, "beta": 88.8}, "sites": [["Ag", "2a", 0, 0, 0], ["Ag", "4f", 0.25, 0.25, 0.5], ["Ge", "2d", 0, 0.5, 0.5], ["Br", "4i", 0.1927, 0, 0.1152], ["F", "4i", 0.3854, 0, 0.7113], ["F", "8j", 0.0582, 0.295, 0.7058]], "relaxed_in": "r²SCAN", "starting_structure": "a calculated one from the Alexandria database"}, "values": {"plasma_frequency_eV": 1.33, "rms_fermi_velocity_1e5_m_per_s": 1.66, "resistivity_times_mean_free_path_1e-16_ohm_m2": 49.4, "lowest_plasma_frequency_eV": 0.93, "highest_plasma_frequency_eV": 1.66, "resistivity_times_mean_free_path_along_best_axis_1e-16_ohm_m2": 33.3, "resistivity_times_mean_free_path_along_worst_axis_1e-16_ohm_m2": 90.7, "spin_polarisation_of_current_percent": -32}, "ground_state": {"method": "r²SCAN", "program": "dft", "energy_above_hull_meV_per_atom": 5, "magnetic_order": "ferromagnetic", "kind_of_order_is_decided_in_this_method": false}, "notes_on_the_results": {"notes": ["The plasma frequency is 1.66 eV at 24° from c, 1.31 along b and 0.93 at 5° from [10−1], with a root mean square of 1.33.", "The resistivity times λ is 33.3 × 10⁻¹⁶ Ω m² at 27° from c, 50.7 along b and 90.7 at 7° from [10−1], with a harmonic mean of 49.4.", "The mean plasma frequency is 0.78 eV for the majority spin and 1.08 eV for the minority spin, which add in squares. In these sums the two spins have 0.11 and 0.31 states per eV and atom, with root-mean-square velocities of 1.88 and 1.57 × 10⁵ m/s. With one relaxation time, the current's spin polarisation is 32%, in favour of the minority spin.", "The remaining notes are on the crystal's structure and ground state.", "The magnetic order is undecided, since the lowest states are too close to rank with confidence.", "The ground state's Fermi level lies about 0.4 eV below a gap of about 2.3 eV, with 1 hole between them for every 12 atoms."]}, "run_times": {"this_property": ["r²SCAN single point with band energies, 6 runs (12 atoms, 512 k-points, spin-polarised): from 45 s (bands at 373 k-points) to 97 s (bands at 320 k-points) on 16 vCPUs (Intel Xeon), summing to 6.1 min.", "BoltzTraP2, band interpolation and Boltzmann transport, 3 runs (12 atoms, 6 bands): from 3 s (101 irreducible k-points) to 6 s (746 irreducible k-points) on 4 vCPUs (AMD EPYC), summing to 14 s.", "Together these used 99 vCPU-minutes."]}}